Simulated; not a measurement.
{"formula": "Y2Rh3PtIn2", "space_group": "P3m1", "property": "electric field gradients and quadrupole couplings", "method": {"name": "r²SCAN", "program": "dft", "known_error": "These runs use's own PAW data, which differ from the ground state's."}, "notes": ["The gradients are for atoms at rest. Vzz is the tensor's principal value of largest size. A coupling is the size of eQVzz/h, for the isotope's tabulated quadrupole moment Q (Stone, IAEA, INDC(NDS)-0833, 2021). A site's number counts its element's sites in the structure's order.", "Spin–orbit coupling is left out, which can move the gradients at and beside Pt and In. In our tests it moved some heavy elements' by next to nothing, and Bi's in Bi₂Se₃ by over half.", "We haven't compared a gradient at Pt with measurement, so the known error doesn't cover it."], "values": {"sites": {"Y1": {"Vzz_1e21_V_per_m2": -3.47, "asymmetry": 0.0}, "Y2": {"Vzz_1e21_V_per_m2": -4.86, "asymmetry": 0.0}, "Rh1": {"Vzz_1e21_V_per_m2": -2.64, "asymmetry": 0.0}, "Rh2": {"Vzz_1e21_V_per_m2": -3.83, "asymmetry": 0.0}, "Rh3": {"Vzz_1e21_V_per_m2": -3.51, "asymmetry": 0.0}, "Pt": {"Vzz_1e21_V_per_m2": -8.58, "asymmetry": 0.0, "Vzz_axis": "along c (along its bonds to Rh and Y)"}, "In1": {"Vzz_1e21_V_per_m2": 13.8, "asymmetry": 0.0, "isotope": "115In", "quadrupole_coupling_size_MHz": 257, "highest_NQR_line_MHz": 42.9}, "In2": {"Vzz_1e21_V_per_m2": 15.4, "asymmetry": 0.0, "isotope": "115In", "quadrupole_coupling_size_MHz": 288, "highest_NQR_line_MHz": 47.9}}}, "structure": {"cell": {"a": 4.508, "c": 8.882}, "sites": [["Y", "1a", 0, 0, 0], ["Y", "1b", "1/3", "2/3", 0.4949], ["Rh", "1a", 0, 0, 0.3352], ["Rh", "1a", 0, 0, 0.659], ["Rh", "1b", "1/3", "2/3", 0.1622], ["Pt", "1b", "1/3", "2/3", 0.838], ["In", "1c", "2/3", "1/3", 0.248], ["In", "1c", "2/3", "1/3", 0.7404]], "relaxed_in": "r²SCAN", "starting_structure": "a calculated one from the Open Quantum Materials Database"}, "ground_state": {"method": "r²SCAN", "program": "dft", "energy_above_hull_meV_per_atom": 100, "magnetic_order": "none"}, "notes_on_the_results": {"notes": ["By Löwdin's projections in the DFT code, Pt's d orbitals hold 9.09 electrons, and dxy + dx²−y² − (dxz + dyz)/2 − dz² is −0.06, with z along the axis of Vzz. These counts move charge from anions to cations, so they compare only between sites with like neighbours, and to about 0.03 electron. A positive imbalance makes Vzz more positive, but uneven p orbitals, which aren't counted, often outweigh it.", "The gradient at Pt is what is left of large parts that cancel.", "At Y1, Y2, Rh1, Rh2, Rh3, In1 and In2, a coarser mesh of k-points may change the gradient by up to a quarter, or by 0.04 × 10²¹ V/m² where it is small."]}, "run_times": {"this_property": ["r²SCAN single point with electric field gradients (8 atoms, 3,087 k-points): 2.3 min on 4 vCPUs (Intel Xeon).", "r²SCAN single point with electric field gradients on a coarser k-mesh as a check (8 atoms, 1,344 k-points): 86 s on 4 vCPUs (Intel Xeon).", "r²SCAN single point (8 atoms, 726 k-points): 52 s on 4 vCPUs (Intel Xeon).", "Together these used 19 vCPU-minutes."]}}